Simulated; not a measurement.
{"formula": "CsBiSnTe3", "space_group": "P2_1/m", "property": "band gap", "method": {"name": "HSE06, without phonons or spin–orbit coupling, but for the values that name the coupling", "program": "dft", "known_error": "In our tests on 56 compounds of Tl, Pb or Bi, HSE06 without spin–orbit coupling missed the measured gap by 0.5 eV on average, and was usually too wide."}, "notes": ["HSE06's band edges were sought on its k-mesh, at points where the ground state's bands lie at or near their edges, and where its own levels pointed to a narrower gap. So a place that symmetry doesn't fix is usually taken from those bands, and is only rough.", "The change that spin–orbit coupling makes to the gap is from HSE06 made self-consistent with it.", "The gap with the coupling is the one to compare with measurement.", "In our tests on 16 gaps under 4 eV, HSE06 with the coupling was 0.2 eV narrower than measured on average, and it can be 1 eV narrower in an ionic crystal.", "Coordinates of k are in the reciprocal axes of the conventional cell.", "The remaining notes are on the crystal's structure and ground state.", "The ground state's two gaps alone don't show whether spin–orbit coupling has inverted the bands."], "caution": "Some of these results are doubtful; see the notes after them.", "values": {"band_gap_eV": 1.2, "gap_type": "indirect", "valence_top_at": "near k = (0, 0.05, 0)", "conduction_bottom_at": "near k = (0, 0, 0.22)", "least_direct_gap_eV": 1.26, "least_direct_gap_at": "near k = (0, 0, 0.13)", "band_gap_with_spin_orbit_eV": 0.62, "least_direct_gap_with_spin_orbit_eV": 0.78}, "structure": {"cell": {"a": 9.727, "b": 4.436, "c": 12.238, "beta": 111.62}, "sites": [["Cs", "2e", 0.2281, 0.25, 0.2774], ["Bi", "2e", 0.6298, 0.25, 0.1548], ["Sn", "2e", 0.1256, 0.25, 0.5516], ["Te", "2e", 0.1218, 0.25, 0.7835], ["Te", "2e", 0.6116, 0.25, 0.9011], ["Te", "2e", 0.6588, 0.25, 0.4256]], "relaxed_in": "r²SCAN+rVV10", "starting_structure": "a calculated one from the Alexandria database"}, "ground_state": {"method": "r²SCAN+rVV10", "program": "dft", "energy_above_hull_meV_per_atom": 0, "band_gap_eV": 0.99, "band_gap_with_spin_orbit_eV": 0.5, "magnetic_order": "none"}, "notes_on_the_results": {"notes": ["At their nearest, the two edges' k-points lie 0.14 Å⁻¹ apart.", "In so narrow a gap the coupling may have inverted the bands, which this calculation doesn't check."]}, "run_times": {"this_property": ["HSE06 single point with band energies, 2 runs (12 atoms): 19 s (30 k-points, bands at 7 k-points) and 21 s (36 k-points, bands at 6 k-points) on 32 vCPUs (AMD EPYC).", "HSE06 single point with band energies (12 atoms, 15 k-points, bands at 7 k-points): 40 s on 16 vCPUs (Intel Xeon).", "HSE06+SOC single point with band energies (12 atoms, 30 k-points, bands at 5 k-points): 95 s on 32 vCPUs (AMD EPYC).", "Together these used 83 vCPU-minutes."]}}